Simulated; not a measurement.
{"formula": "MgS", "space_group": "R3m", "property": "elastic stiffness", "method": {"name": "r²SCAN, from the stresses under strains of about 1% with the atoms relaxed, at 0 K", "program": "dft", "known_error": "In our tests of r²SCAN on semiconductors and insulators without moments, the bulk modulus was typically 6% from the measured one (167 crystals), and the shear modulus 4%, mostly too high (57)."}, "notes": ["The constants are the independent ones, in Voigt's notation, with x along a and y in the plane of a and b.", "The first three moduli are a polycrystal's, as Hill's means of Reuss's and Voigt's bounds, and they give the sound speeds and the Debye temperature. The hydrostatic bulk modulus is a single crystal's, in the limit of zero pressure. The minimum conductivity is Cahill's estimate of what vibrations alone would carry in the same solid fully disordered, at high temperature, and isn't the crystal's.", "An elastically stable crystal can still have unstable vibrations.", "The remaining notes are on the crystal's structure and ground state.", "The gap in r²SCAN is typically 20 to 30% too narrow, by our tests."], "structure": {"cell": {"a": 4.021, "c": 77.766}, "sites": [["Mg", "3a", 0, 0, 0], ["Mg", "3a", 0, 0, 0.0832], ["Mg", "3a", 0, 0, 0.1664], ["Mg", "3a", 0, 0, 0.2496], ["Mg", "3a", 0, 0, 0.6248], ["Mg", "3a", 0, 0, 0.7083], ["Mg", "3a", 0, 0, 0.7915], ["Mg", "3a", 0, 0, 0.8747], ["S", "3a", 0, 0, 0.0316], ["S", "3a", 0, 0, 0.1148], ["S", "3a", 0, 0, 0.198], ["S", "3a", 0, 0, 0.2812], ["S", "3a", 0, 0, 0.6564], ["S", "3a", 0, 0, 0.7398], ["S", "3a", 0, 0, 0.823], ["S", "3a", 0, 0, 0.9062]], "relaxed_in": "r²SCAN", "starting_structure": "a guess, made by putting other elements into another crystal's structure, and relaxing or resizing it with learned potentials"}, "values": {"bulk_modulus_GPa": 59.8, "shear_modulus_GPa": 21.1, "young_modulus_GPa": 56.5, "poisson_ratio": 0.34, "elastically_stable": true, "elastic_constants_GPa": {"C11": 90.9, "C12": 49.6, "C13": 41.4, "C33": 92.0, "C44": 19.5, "C14": -2.6}, "density_g_per_cm3": 2.06, "hydrostatic_bulk_modulus_GPa": 59.8, "bulk_modulus_bounds_GPa": [59.8, 59.8], "shear_modulus_bounds_GPa": [20.7, 21.4], "universal_anisotropy_index": 0.15, "bulk_over_shear_modulus": 2.84, "young_moduli_along_x_y_z_GPa": [58.3, 58.3, 67.6], "linear_compressibilities_along_x_y_z_per_TPa": [5.33, 5.33, 6.07], "longitudinal_sound_speed_km_per_s": 6.53, "transverse_sound_speed_km_per_s": 3.19, "mean_sound_speed_km_per_s": 3.59, "debye_temperature_K": 377, "minimum_lattice_thermal_conductivity_W_per_m_K": 0.9}, "measured": ["Measured on MgS (Fm-3m): bulk modulus 78.9 GPa (powder, high-pressure equation of state).", "Measured on MgS (Fm-3m): bulk modulus 78.9 GPa.", "Measured on MgS (cubic, Fm-3m): density 2.68 g/cm³ (298 K).", "Measured on MgS (Fm-3m): density 2.68 g/cm³ (pycnometry).", "Measured on MgS (NaCl type, Fm-3m): density 2.66 g/cm³."], "ground_state": {"method": "r²SCAN", "program": "dft", "energy_above_hull_meV_per_atom": 25, "magnetic_order": "none"}, "notes_on_the_results": {"notes": ["The remaining notes are on the crystal's structure and ground state.", "The crystal lies 25 meV per atom above another structure of this formula, a measured one (COD 9008672) in space group Fm-3m."]}, "run_times": {"this_property": ["r²SCAN relaxation in a fixed cell for the elastic constants, 5 runs (16 atoms, 49 k-points, 4 steps): 11 to 15 s each on 16 vCPUs, summing to 66 s."]}}